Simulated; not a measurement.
{"formula": "KErS2", "space_group": "R-3m", "property": "orbital make-up of the electronic states", "method": {"name": "r²SCAN+rVV10, with Löwdin's projections of the states", "program": "our DFT code", "known_error": "In our tests on 61 crystals, our DFT code and VASP agreed within 0.05 eV on a centre and 1 point on a share nine times in ten, but another choice of orbitals often changes a share by 10 to 60% of itself, and typically moves a centre by 0.1 eV, or by 0.3 for an early metal's d and 0.7 for a metal's p."}, "notes": ["Our DFT code projects the states on free atoms' orbitals, made orthogonal by Löwdin's method, and our own script averages over energy, so counts and shares are approximate.", "A shell's centre is the mean energy of the middle 80% of its filled states, over all its element's atoms, and its marks are the means around their 10% and 90% points. Its count includes its share of the bonds, so a formally empty shell has one too.", "Energies are from the valence-band top, and states are counted down to −17 eV. A shell may have gaps between its marks, so its centre is a mean and needn't be a level. Weight in a distant band can pull a mark far out, and the centre too.", "The shares of the highest filled and the lowest empty state are means over any states that are degenerate with them. Those within 0.3 eV can differ, since a flatter band nearby can outweigh that state.", "The rest of the states lies in shells that aren't named, such as most elements' outer s, or in no orbital, as between the atoms. Most metals' empty p shells aren't projected on, so their neighbours' counts and shares take in part of that weight.", "The d shell of Er is wide enough to take in part of the neighbours' states, so its weight in the filled states can be too high.", "The remaining notes are on the crystal's structure and ground state.", "Er is calculated as trivalent, with its 4f electrons held in the core, so their moment and levels are left out. Its PAW file is pslibrary's, regenerated with an added f projector that was set by agreement with VASP.", "The gap in r²SCAN+rVV10 is usually too narrow, but the 4f levels that are left out, above all Pr's and Tb's, can really lie inside a wide gap, and make the real one narrower still."], "values": {"filled_shells": {"K 3p": {"electrons_per_atom": 6.0, "centre_eV": -12.8, "lower_mark_eV": -13.0, "upper_mark_eV": -12.4}, "Er 5d": {"electrons_per_atom": 1.8, "centre_eV": null, "lower_mark_eV": null, "upper_mark_eV": -1.2}, "S 3p": {"electrons_per_atom": 4.9, "centre_eV": -1.54, "lower_mark_eV": -2.7, "upper_mark_eV": -0.6}}, "shares_within_0.3_eV_of_the_valence_band_top_percent": {"S 3p": 96, "Er 5d": 2, "the rest": 2}, "shares_within_0.3_eV_of_the_conduction_band_bottom_percent": {"Er 5d": 72, "S 3p": 8, "the rest": 20}, "shares_of_the_highest_filled_state_percent": {"S 3p": 99, "the rest": 1}, "shares_of_the_lowest_empty_state_percent": {"Er 5d": 73, "S 3p": 7, "the rest": 20}}, "structure": {"cell": {"a": 3.978, "c": 21.777}, "sites": [["K", "3a", 0, 0, 0], ["Er", "3b", 0, 0, 0.5], ["S", "6c", 0, 0, 0.2341]], "relaxed_in": "r²SCAN+rVV10", "starting_structure": "a measured one from the Crystallography Open Database"}, "ground_state": {"method": "r²SCAN+rVV10", "program": "our DFT code", "energy_above_hull_meV_per_atom": 0, "magnetic_order_without_4f_moments": "none"}, "notes_on_the_results": {"notes": ["Part of Er 5d lies far down, among the s bands, which pull its lower mark down to −11.2 eV, and can pull its centre too, which comes out at −3.07 eV, so neither is given as a value.", "The highest energy at which K 3p holds most of the states is −12.65 eV, and the next band begins 0.60 eV above that."]}, "run_times": {"this_property": ["Our DFT code, r²SCAN+rVV10 single point with density of states (4 atoms, 8×8×8 k-mesh, 16×16×16 k-mesh for the density of states): 8 s on 16 vCPUs (AMD EPYC)."]}}